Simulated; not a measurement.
{"formula": "AgCuHg2F8", "space_group": "P-1", "property": "relaxed structure and formation energy", "method": {"name": "r²SCAN", "program": "dft", "known_error": "On oxides and halides in our tests, it missed measured formation enthalpies by 0.07 eV per atom and volumes by 1% on average. Its competing phases and elements may have used any of our builds. Put on one zero, their energies agreed within 0.13 meV per atom in nine of ten, but about one magnetic run in fifty ended in another state."}, "notes": ["A learned potential took the relaxation's first steps, and DFT finished it. No distortion of lower symmetry was looked for, except any that an order of spins or orbitals brings, so the crystal may be unstable against one.", "The values with spin–orbit coupling rest on a further run, with no atom moved and the spins started along c. All the others leave it out.", "The hull is built from a list of measured and predicted phases of these elements, in the same method. Most of those were relaxed by a learned potential and then loosely by DFT, which in a few left the potential's cell as it was.", "In our tests the cohesive energies of 22 transition metals missed by 0.4 eV per atom on average, and a compound carries its elements' errors in proportion.", "A label such as F1 counts that element's sites, in the structure's order.", "The formation energy is relative to fcc Ag, fcc Cu, solid Hg and F₂ molecules.", "Our list of phases has no other structure of this formula, so none was compared.", "r²SCAN can choose the wrong magnetic order, or give one to a crystal that really has none."], "caution": "Some of these results are doubtful; see the notes after them.", "structure": {"cell": {"a": 4.113, "b": 5.443, "c": 7.419, "alpha": 88.56, "beta": 88.9, "gamma": 85.85}, "sites": [["Ag", "1a", 0, 0, 0], ["Cu", "1b", 0, 0, 0.5], ["Hg", "2i", 0.4174, 0.4912, 0.2573], ["F", "2i", 0.096, 0.3454, 0.7459], ["F", "2i", 0.1211, 0.1201, 0.2669], ["F", "2i", 0.362, 0.7676, 0.5062], ["F", "2i", 0.4053, 0.7531, 0.9875]], "relaxed_in": "r²SCAN", "before_relaxation": {"source": "a calculated one from the Alexandria database", "space_group": "P-1", "cell": {"a": 4.176, "b": 5.569, "c": 7.623, "alpha": 87.26, "beta": 88.42, "gamma": 85.3}, "sites": [["Ag", "1a", 0, 0, 0], ["Cu", "1b", 0, 0, 0.5], ["Hg", "2i", 0.4246, 0.49, 0.255], ["F", "2i", 0.0921, 0.3463, 0.7545], ["F", "2i", 0.124, 0.1237, 0.2743], ["F", "2i", 0.3548, 0.7621, 0.5019], ["F", "2i", 0.4092, 0.753, 0.9842]]}}, "values": {"formation_energy_eV_per_atom": -1.568, "energy_above_hull_meV_per_atom": 35, "cohesive_energy_eV_per_atom": 2.8, "band_gap_eV": 0.82, "gap_is_direct": false, "least_direct_gap_eV": 1.17, "density_g_per_cm3": 7.27, "volume_Å3_per_atom": 13.8, "magnetic_order": "ferrimagnetic", "kind_of_order_is_decided_in_this_method": true, "net_moment_μB_per_formula_unit": 0.0, "formation_energy_with_spin_orbit_eV_per_atom": -1.559, "band_gap_with_spin_orbit_eV": 0.79, "dimensions_of_bonding": 3, "is_polar": false, "nearest_neighbours_Å": {"Cu–F": 1.88, "Ag–F": 2.07, "Hg–F": 2.23}, "neighbours": {"Ag": "8 F (4 at 2.07 to 2.18 and 4 at 2.67 to 2.88 Å)", "Cu": "6 F (2 at 1.88, 2 at 1.90 and 2 at 2.71 Å) [CuF₄ square; 2 more F at 2.99 Å]", "Hg": "7 F at 2.23 to 2.43 Å", "F1": "2 Hg at 2.23 and 2.25 Å (133° apart), 1 Ag at 2.67 Å and 1 Cu at 2.71 Å", "F2": "1 Cu at 1.90 Å, 1 Ag at 2.18 Å and 1 Hg at 2.43 Å", "F3": "1 Cu at 1.88 Å and 2 Hg at 2.37 and 2.41 Å", "F4": "2 Ag at 2.07 and 2.88 Å and 2 Hg at 2.35 and 2.43 Å"}, "shortest_distances_of_other_pairs_Å": {"Cu–Hg": 3.65, "Ag–Hg": 3.67, "Hg–Hg": 3.68, "Ag–Cu": 3.71}, "lowest_mixture_of_other_formulas": [{"formula": "HgF2", "space_group": "Fm-3m", "share_of_atoms": 0.333, "formation_energy_eV_per_atom": -1.614, "structure_is_from": "the Materials Project"}, {"formula": "Ag3CuF8", "space_group": "R-3m", "share_of_atoms": 0.333, "formation_energy_eV_per_atom": -1.467, "structure_is_by_analogy": true}, {"formula": "CuHgF4", "space_group": "I4/mcm", "share_of_atoms": 0.333, "formation_energy_eV_per_atom": -1.729, "structure_is_by_analogy": true}], "energy_above_that_mixture_meV_per_atom": 35}, "notes_on_the_results": {"notes": ["The lowest orders that were compared lie within 1 meV per magnetic atom of each other, so in this method the crystal would order only below about 10 K, if at all, unless other pairs of spins couple more strongly.", "Through its 8 F, Ag shares edges with 2 Ag, 2 Cu and 6 Hg, and corners with 2 Hg. Through its 6 F, Cu shares edges with 2 Ag and 2 Hg, and corners with 6 Hg. Through its 7 F, Hg shares edges with 3 Ag, 1 Cu and 2 Hg, and corners with 1 Ag, 3 Cu and 2 Hg.", "The band gap runs from the top of the valence bands at the zone-boundary point k = (0, 0.5, 0) in the spin of the positive moments to the bottom of the conduction bands at the zone-boundary point k = (0.5, 0.5, 0.5) in the other. The least direct gap within one spin lies at a point near k = (0.3, 0.33, 0.4). Here k is in the reciprocal axes of the conventional cell.", "Without a U, the gap in r²SCAN of a compound with moments on an open d shell can be several times too narrow."]}, "run_times": {"relaxation_and_ground_state": ["The learned potential PET-MAD, first guess at the structure, which DFT may not use (12 atoms): 12 s on 4 vCPUs (AMD EPYC).", "r²SCAN single point, 2 runs (12 atoms): 31 s (112 k-points, light settings) and 36 s (60 k-points, spin-polarised) on 4 vCPUs (Intel Xeon).", "r²SCAN single point, 20 runs (spin-polarised): from 11 s (12 atoms, 112 k-points, light settings) to 57 s (48 atoms, 32 k-points, light settings) on 16 vCPUs (Intel Xeon), summing to 7.1 min.", "r²SCAN relaxation (12 atoms, 240 k-points, spin-polarised, 14 steps): 6.9 min on 16 vCPUs (Intel Xeon).", "r²SCAN relaxation, 2 runs (spin-polarised, 2 steps): 31 s (12 atoms, 240 k-points) and 43 s (24 atoms, 120 k-points) on 16 vCPUs (Intel Xeon).", "r²SCAN single point with band energies, 4 runs (12 atoms, spin-polarised): from 11 s (72 k-points, bands at 18 k-points) to 58 s (240 k-points, bands at 399 k-points) on 16 vCPUs, summing to 1.7 min.", "r²SCAN+SOC single point with band energies (12 atoms, 72 k-points, bands at 18 k-points): 28 s on 16 vCPUs (Intel Xeon).", "Together these used 4.7 vCPU-hours."]}}